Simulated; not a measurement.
{"formula": "ZnS", "space_group": "F-43m", "property": "a dopant's or impurity's charge states, levels and formation energy", "of": {"defect": "interstitial Cr"}, "series": ["Guests between the atoms in ZnS (F-43m)", "Cr between the atoms in different crystals"], "results": {"r²SCAN": {"method": {"name": "r²SCAN supercell at one k-point, searched from several starting structures in PBEsol, corrected for its size, and set against HSE06's band edges, with the energies of the states that are stable or nearly so from a larger supercell of 128 atoms", "program": "VASP 6.6.1 for the supercells and the alignment of the band edges, and our DFT code for the host's permittivities, gap in HSE06 and competing phases, with our own scripts for the search, the relaxations and the size correction", "known_error": "As it's run here, against 10 measured levels of interstitials (all in Si or Ge), this method was 0.08 eV off on average, or 7% of the gap (18% at worst), where guessing mid-gap is 27% off. Any that it didn't find in the gap (2) count as at its edge. That passed our mark. The tests of the method as it's run here weren't blind: the calculation, and our rules for which values count, were refined after results on those cases had been seen, though nothing was fitted to them. Formation energies were checked only for 8 interstitial 3d metals in Si, and were 0.43 eV (16%) from measured ones on average, and mostly too low.", "formation_energies": "They are VASP's, all raised by 0.04 eV, which is our DFT code's difference from it on single points at a charge of +1, each with its own elements. That is because VASP's PAW files here are lighter."}, "values": {"host_band_gap_in_HSE06_eV": 3.38, "stable_charges": [3, 2, 1, 0], "further_charges_may_be_stable": true, "transition_levels": [{"charges": "+3/+2", "above_valence_band_eV": 0.15, "below_conduction_band_eV": 3.23}, {"charges": "+2/+1", "above_valence_band_eV": 0.92, "below_conduction_band_eV": 2.46}, {"charges": "+1/0", "above_valence_band_eV": 3.23, "below_conduction_band_eV": 0.14}], "formation_energy_with_fermi_level_at_valence_band_top_eV": {"+4": 0.11, "+3": -0.73, "+2": -0.58, "+1": 0.34, "0": 3.57}, "formation_energy_with_fermi_level_in_mid_gap_eV": 2.03, "growth_for_these_energies": {"favours_the_defect": "most", "chemical_potentials_from_elements_at_0_K_eV": {"Cr": -0.06}, "in_equilibrium_with": ["solid CrZn₂ (structure by analogy)", "solid ZnCr₂S₄ from the Materials Project"]}, "unpaired_electrons": {"+3": 3, "+2": 4, "+1": 5, "0": 4}, "capture_of_a_carrier": {"charge_before": 2, "captures": "electron", "zero_phonon_line_eV": 2.46, "relaxation_energy_eV": 0.88, "mean_phonon_energy_meV": null, "huang_rhys_factor": null, "classical_barrier_to_nonradiative_capture_eV": null, "emission_peak_if_radiative_eV": 1.57, "emission_width_at_300_K_eV": null}}, "bader_charges": {"method": "Bader's partition of r²SCAN's density in our DFT code, on VASP's structures and spins, in units of e. They are usually much smaller than formal charges.", "by_the_cell's_charge": {"+3": {"guest": 1.36, "nearest_neighbours": [{"element": "Zn", "count": 4, "mean_charge": 0.95, "in_the_perfect_crystal": 0.97}, {"element": "S", "count": 6, "mean_charge": -0.95, "in_the_perfect_crystal": -0.97}]}, "+2": {"guest": 1.18, "nearest_neighbours": [{"element": "Zn", "count": 4, "mean_charge": 0.93, "in_the_perfect_crystal": 0.97}, {"element": "S", "count": 6, "mean_charge": -0.98, "in_the_perfect_crystal": -0.97}]}, "+1": {"guest": 0.86, "nearest_neighbours": [{"element": "Zn", "count": 6, "mean_charge": 0.94, "in_the_perfect_crystal": 0.97}, {"element": "S", "count": 4, "mean_charge": -1.04, "in_the_perfect_crystal": -0.97}]}, "0": {"guest": 0.76, "nearest_neighbours": [{"element": "Zn", "count": 1, "mean_charge": 0.53, "in_the_perfect_crystal": 0.97}, {"element": "S", "count": 4, "mean_charge": -1.04, "in_the_perfect_crystal": -0.97}]}}}, "second_code": {"method": "Our DFT code repeated the stable states in r²SCAN as single points on VASP's structures and spins, with its own PAW files and its own energies of the elements. It then searched each for a lower electronic state, with the spin free and the atoms held. The structures, the band edges, any change in a larger supercell and any hydrogen-like estimate are taken from the first calculation, so those aren't checked.", "levels_above_valence_band": {"(+3/+2)": {"VASP_eV": 0.15, "dft_eV": 0.18, "difference_as_percent_of_the_gap": 1.1}, "(+2/+1)": {"VASP_eV": 0.92, "dft_eV": 0.98, "difference_as_percent_of_the_gap": 1.7}, "(+1/0)": {"VASP_eV": 3.23, "dft_eV": 3.22, "difference_as_percent_of_the_gap": -0.4}}, "formation_energy_from_the_elements_in_mid_gap": {"VASP_eV": 1.92, "dft_eV": 1.96, "difference_as_percent": 2.2}, "search_by_charge": {"+3": "It found no state more than 0.05 eV lower.", "+2": "It found no state more than 0.05 eV lower.", "+1": "It found no state more than 0.05 eV lower.", "0": "It found no state more than 0.05 eV lower."}}}, "HSE06": {"method": {"name": "HSE06 supercell at one k-point, with the atoms relaxed from where r²SCAN left them after a search in PBEsol, and corrected for its size, with r²SCAN's changes of energy in a larger supercell of 128 atoms", "program": "Our DFT code, after the semilocal runs in VASP 6.6.1, with our own scripts for the search, the relaxations and the size correction", "known_error": "As it's run here, against 9 measured levels of interstitials (all in Si or Ge), this method was 0.13 eV off on average, or 12% of the gap (28% at worst), where guessing mid-gap is 26% off. Any that it didn't find in the gap (2) count as at its edge. That missed our pass mark, since it lacked over a fifth of the levels. It gave no value for 1 more. The tests of the method as it's run here weren't blind: the calculation, and our rules for which values count, were refined after results on those cases had been seen, though nothing was fitted to them."}, "values": {"host_band_gap_eV": 3.38, "stable_charges": [2, 1, 0], "further_charges_may_be_stable": true, "transition_levels": [{"charges": "+2/+1", "above_valence_band_eV": 1.04, "below_conduction_band_eV": 2.34}, {"charges": "+1/0", "above_valence_band_eV": null, "below_conduction_band_eV": null}], "capture_of_a_carrier": {"charge_before": 2, "captures": "electron", "zero_phonon_line_eV": 2.34, "relaxation_energy_eV": 0.88, "mean_phonon_energy_meV": null, "huang_rhys_factor": null, "classical_barrier_to_nonradiative_capture_eV": null, "emission_peak_if_radiative_eV": 1.45, "emission_width_at_300_K_eV": null}}}, "DD-RSH-CAM": {"method": {"name": "DD-RSH-CAM supercell at one k-point, with the atoms relaxed from where r²SCAN left them after a search in PBEsol, and corrected for its size, with r²SCAN's changes of energy in a larger supercell of 128 atoms", "program": "Our DFT code, after the semilocal runs in VASP 6.6.1, with our own scripts for the search, the relaxations and the size correction", "known_error": "As it's run here, against 9 measured levels of interstitials (all in Si or Ge), this method was 0.23 eV off on average, or 20% of the gap (54% at worst), and mostly too high, where guessing mid-gap is 26% off. Any that it didn't find in the gap (2) count as at its edge. That missed our pass mark, since it lacked over a fifth of the levels. It gave no value for 1 more. The tests of the method as it's run here weren't blind: the calculation, and our rules for which values count, were refined after results on those cases had been seen, though nothing was fitted to them."}, "values": {"host_band_gap_eV": 4.09, "stable_charges": [2, 1, 0], "further_charges_may_be_stable": true, "transition_levels": [{"charges": "+2/+1", "above_valence_band_eV": 1.76, "below_conduction_band_eV": 2.34}, {"charges": "+1/0", "above_valence_band_eV": null, "below_conduction_band_eV": null}], "capture_of_a_carrier": {"charge_before": 2, "captures": "electron", "zero_phonon_line_eV": 2.34, "relaxation_energy_eV": 0.75, "mean_phonon_energy_meV": null, "huang_rhys_factor": null, "classical_barrier_to_nonradiative_capture_eV": null, "emission_peak_if_radiative_eV": 1.59, "emission_width_at_300_K_eV": null}}}}, "agreement": "The functionals r²SCAN, HSE06 and DD-RSH-CAM agree that this defect can turn positive (a donor level), but not on its charges: in r²SCAN it is stable at a charge of +3, +2, +1 and 0; in HSE06 and DD-RSH-CAM at +2, +1 and 0. A level counts here however deep it is, and needn't dope the crystal. Further charges may be stable in each. The one level that can be compared is (+2/+1): r²SCAN, HSE06 and DD-RSH-CAM put it 27%, 31% and 43% of the way up their gaps, and differ by 16% of the gap. Levels that aren't settled in HSE06 and DD-RSH-CAM are left out of this comparison, and may differ more. These results aren't independent: the hybrids start from r²SCAN's structures and spins, or from each other's, and try no other charge, and r²SCAN takes HSE06's band edges.", "formation_energy_from_the_elements_in_mid_gap": {"about": "The guest comes from its element at 0 K, and any atom that it replaces returns to its own, so no compound limits their chemical potentials. The Fermi level is in the middle of HSE06's gap, and each method has its own lowest charge there. The elements have r²SCAN's structures and magnetic orders in each method, but for weak moments and moves worth under 0.05 eV, and any change that r²SCAN found in a larger supercell is added in each. Unless it's noted otherwise, the r²SCAN and rev-vdW-DF2 values are VASP's, shifted by our DFT code's difference from it on single points in r²SCAN. The HSE06 value comes from the same code and supercells as its levels, with no dispersion forces. The rev-vdW-DF2 value comes from single points in VASP on r²SCAN's structures and spins, at each charge within 0.5 eV of the lowest in r²SCAN. HSE06's and rev-vdW-DF2's formation energies haven't been checked against measurements.", "r²SCAN": {"program": "VASP, shifted towards our DFT code", "charge": 1, "energy_eV": 1.96}, "HSE06": {"no_value": "It isn't settled in this method."}, "rev-vdW-DF2": {"program": "VASP, shifted towards our DFT code", "charge": 1, "energy_eV": 2.51}, "agreement": {"on_the_sign": "they agree", "spread_eV": 0.55, "spread_as_percent_of_the_mean_size": 25}}, "explaining_quantities": {"about": "These are for the first supercell, and the charges that came out stable, except those whose energy is only an estimate. Each functional relaxes from the last one's structure, and stops once it's predicted to gain under 8 meV more (16 in r²SCAN, after its first step), so distances may be a few hundredths of an Å off its own minimum, or still the last one's. One k-point can split bonds that should be equal, by as much as 6% for a soft centre in a narrow gap, and so a splitting of that size doesn't show a real distortion. A guest's move off its site may be false too. Orbitals are Kohn–Sham ones at the supercell's one k-point, which misses the band edges, and count from that functional's own valence-band top with no correction for the cell's charge, so they aren't transition levels. The nearest atoms needn't all be bonded.", "host_band_edges_on_r²SCAN's_structure_with_the_mean_potentials_aligned": {"r²SCAN": {"valence_band_top_eV": 0.0, "conduction_band_bottom_eV": 2.7}, "HSE06": {"valence_band_top_eV": -0.45, "conduction_band_bottom_eV": 2.92}}, "host_static_permittivity_in_r²SCAN_principal_values": [8.5, 8.5, 8.5], "r²SCAN": {"moments_and_shares": "within VASP's atomic spheres", "by_charge": {"+3": {"nearest_atoms_Å": {"S": [2.55, 2.56, 2.57, 2.57, 2.57, 2.58], "Zn": [2.64, 2.64, 2.65, 2.65]}, "largest_move_of_a_host_atom_Å": 0.32, "the_cell's_moment_μB": 3, "moment_on_the_guest_μB": 2.82, "highest_filled_orbital": {"eV": -0.23, "percent_on_the_guest": 0}, "lowest_empty_orbital": {"eV": 0.65, "percent_on_the_guest": 66}}, "+2": {"no_atom_moved_in_this_functional": true, "nearest_atoms_Å": {"S": [2.53, 2.53, 2.56, 2.56, 2.79, 2.82], "Zn": [2.59, 2.59, 2.6, 2.6]}, "largest_move_of_a_host_atom_Å": 0.3, "the_cell's_moment_μB": 4, "moment_on_the_guest_μB": 3.33, "highest_filled_orbital": {"eV": 0.47, "percent_on_the_guest": 69}, "lowest_empty_orbital": {"eV": 1.33, "percent_on_the_guest": 73}}, "+1": {"no_atom_moved_in_this_functional": true, "nearest_atoms_Å": {"S": [2.39, 2.4, 2.4, 2.41], "Zn": [2.77, 2.79, 2.79, 2.8, 2.81, 2.81]}, "largest_move_of_a_host_atom_Å": 0.11, "the_cell's_moment_μB": 5, "moment_on_the_guest_μB": 3.62, "highest_filled_orbital": {"eV": 1.16, "percent_on_the_guest": 73}, "lowest_empty_orbital": {"eV": 3.4, "percent_on_the_guest": 2}}, "0": {"nearest_atoms_Å": {"S": [2.34, 2.34, 2.62, 2.63], "Zn": [2.36, 2.86, 2.86, 2.86, 2.87]}, "largest_move_of_a_host_atom_Å": 0.4, "the_cell's_moment_μB": 4, "moment_on_the_guest_μB": 3.27, "highest_filled_orbital": {"eV": 2.55, "percent_on_the_guest": 32}, "lowest_empty_orbital": {"eV": 3.62, "percent_on_the_guest": 3}}}}, "HSE06": {"moments_and_shares": "Hirshfeld's and Voronoi's, in our DFT code", "by_charge": {"+2": {"nearest_atoms_Å": {"S": [2.53, 2.53, 2.55, 2.55, 2.77, 2.8], "Zn": [2.62, 2.62, 2.62, 2.63]}, "largest_move_of_a_host_atom_Å": 0.31, "the_cell's_moment_μB": 4, "moment_on_the_guest_μB": 3.57, "highest_filled_orbital": {"eV": 0.04, "percent_on_the_guest": 42}, "lowest_empty_orbital": {"eV": 2.58, "percent_on_the_guest": 64}}, "+1": {"nearest_atoms_Å": {"S": [2.4, 2.41, 2.41, 2.41], "Zn": [2.79, 2.8, 2.8, 2.81, 2.81, 2.82]}, "largest_move_of_a_host_atom_Å": 0.11, "the_cell's_moment_μB": 5, "moment_on_the_guest_μB": 4.02, "highest_filled_orbital": {"eV": 0.98, "percent_on_the_guest": 58}, "lowest_empty_orbital": {"eV": 4.13, "percent_on_the_guest": 5}}}}, "DD-RSH-CAM": {"moments_and_shares": "Hirshfeld's and Voronoi's, in our DFT code", "by_charge": {"+2": {"nearest_atoms_Å": {"S": [2.54, 2.54, 2.56, 2.56, 2.76, 2.77], "Zn": [2.63, 2.62, 2.63, 2.64]}, "largest_move_of_a_host_atom_Å": 0.32, "the_cell's_moment_μB": 4, "moment_on_the_guest_μB": 3.64, "highest_filled_orbital": {"eV": -0.24, "percent_on_the_guest": 0}, "lowest_empty_orbital": {"eV": 4.1, "percent_on_the_guest": 63}}, "+1": {"nearest_atoms_Å": {"S": [2.4, 2.41, 2.41, 2.41], "Zn": [2.8, 2.8, 2.81, 2.82, 2.82, 2.82]}, "largest_move_of_a_host_atom_Å": 0.12, "the_cell's_moment_μB": 5, "moment_on_the_guest_μB": 4.15, "highest_filled_orbital": {"eV": 0.76, "percent_on_the_guest": 52}, "lowest_empty_orbital": {"eV": 4.89, "percent_on_the_guest": 5}}}}}, "structure": {"host": {"relaxed_in": "r²SCAN", "relaxed_by": "our DFT code", "cell": {"a": 5.39}, "sites": [["Zn", "4a", 0, 0, 0], ["S", "4c", 0.25, 0.25, 0.25]], "starting_structure": "a measured one from the Crystallography Open Database"}, "defect_in_r²SCAN": {"supercell_vectors_Å": [[-8.085, 0.0, 8.085], [0.0, 8.085, 8.085], [-8.085, 8.085, 0.0]], "the_16_nearest_atoms_from_the_guest_by_charge_Å": {"+3": [["S", 2.55, 0.0, 0.0], ["S", -0.01, -0.01, -2.56], ["S", -0.01, -2.57, 0.0], ["S", -0.01, -0.01, 2.57], ["S", -0.01, 2.57, 0.0], ["S", -2.58, -0.01, 0.01], ["Zn", 1.52, -1.52, -1.54], ["Zn", 1.5, 1.54, 1.53], ["Zn", -1.53, -1.52, 1.53], ["Zn", -1.56, 1.54, -1.49], ["Zn", 4.04, -1.37, 1.38], ["Zn", 1.37, -4.05, 1.39], ["Zn", 1.36, -1.38, 4.06], ["Zn", 1.37, 1.39, -4.05], ["Zn", -1.4, -4.05, -1.38], ["Zn", 4.05, 1.4, -1.38]], "+2": [["S", -2.53, 0.01, 0.02], ["S", 2.53, 0.01, -0.02], ["S", -0.01, 0.01, 2.56], ["S", 0.02, 0.01, -2.56], ["Zn", -1.44, -1.59, 1.46], ["Zn", 1.44, -1.59, -1.46], ["Zn", 1.42, 1.63, 1.44], ["Zn", -1.42, 1.63, -1.45], ["S", 0.0, -2.79, 0.0], ["S", 0.0, 2.82, 0.0], ["Zn", 3.99, -1.33, 1.37], ["Zn", -3.99, -1.33, -1.37], ["Zn", 1.37, -1.33, 4.01], ["Zn", -1.38, -1.33, -4.01], ["Zn", -4.0, 1.38, 1.39], ["Zn", 4.0, 1.38, -1.38]], "+1": [["S", 1.37, 1.39, -1.38], ["S", 1.36, -1.39, 1.4], ["S", -1.4, -1.39, -1.37], ["S", -1.4, 1.38, 1.4], ["Zn", 2.77, 0.01, 0.01], ["Zn", -0.01, 0.01, -2.79], ["Zn", -0.02, -2.79, 0.02], ["Zn", -0.02, 2.8, 0.01], ["Zn", -2.81, 0.0, 0.01], ["Zn", -0.03, 0.01, 2.81], ["S", 4.03, -1.36, -1.35], ["S", 1.34, -1.36, -4.04], ["S", 4.04, 1.36, 1.37], ["S", 1.34, -4.06, -1.34], ["S", 1.35, 4.05, 1.37], ["S", -1.38, 1.36, -4.05]], "0": [["S", 1.58, -0.67, 1.58], ["S", -1.58, -0.68, -1.59], ["Zn", 0.01, -2.36, -0.02], ["S", -1.35, 1.8, 1.35], ["S", 1.35, 1.8, -1.36], ["Zn", -2.82, 0.51, -0.03], ["Zn", 2.82, 0.51, 0.02], ["Zn", 0.02, 0.51, 2.82], ["Zn", -0.02, 0.51, -2.82], ["Zn", 0.0, 3.2, -0.01], ["S", -1.35, -3.63, 1.35], ["S", 1.37, -3.64, -1.38], ["S", -4.04, -0.89, 1.34], ["S", -1.35, -0.9, 4.04], ["S", 1.35, -0.89, -4.05], ["S", 4.05, -0.89, -1.35]]}}}, "notes": {"on all the methods": ["Charges from +4 to 0 were calculated, in a supercell of 54 atoms whose images lie 11.4 Å apart. There, at one mean-value k-point, away from Γ, VASP relaxed 136 defect structures with PBEsol, and then, with r²SCAN, the best at each charge that the defect held. A relaxation stops, often at its first step in the second functional, once it is predicted to gain under 4 meV more in the first or 8 meV in the second (16 after its first step), and that gain is counted. One that runs out of steps may have up to 50 meV left. The size correction (after Kumagai and Oba) uses a static permittivity of 8.5. Of the structures in PBEsol, 88 began from random places, at charges of +3, +2, +1 and 0. An earlier best structure at each such charge was also relaxed further in PBEsol, towards a tolerance of 0.2 meV. Where PBEsol left other forms near the best there, the lowest few were relaxed in r²SCAN too. Last, six in PBEsol began from the best structure of a nearby charge. That stage, with its finds carried to nearby charges, lowered the first supercell's own state by 0.05 eV at +3, 0.44 eV at +1 and 0.39 eV at 0. Since the first supercell's size can decide between close structures, one more of them, at a charge of +2, was relaxed in r²SCAN in a larger one too. No clearly lower state came of that.", "Only its likeliest places and some random ones were calculated, so a lower one may have been missed.", "A guest that takes a host atom's site, and leaves that atom between the others, can count as this defect too, but the search often misses such forms. The values aren't compared with those of the two as separate defects, which may cost less.", "Only the nearest neighbours are listed, so longer bonds may be left out.", "Every value leaves out spin–orbit coupling, which in r²SCAN narrows the host's gap by 0.02 eV (1%).", "The host was relaxed with its symmetry kept. On a coarser k-mesh that both codes took, VASP's gap with the supercell's PAW files differs from our DFT code's in HSE06 by −0.023 eV (−0.7%), and in DD-RSH-CAM by −0.018 eV (−0.4%).", "DD-RSH-CAM's share of exact exchange comes from the electronic permittivity in r²SCAN, and wasn't made self-consistent. Fitted to the screening in the random-phase approximation on r²SCAN's bands, its inverse range is 1.30 Å⁻¹.", "The search can still miss a lower structure. In 91 settled defects of a random sample, twelve further random starting structures at each charge that they held lowered the least energy at some Fermi level by over 0.1 eV in 11, in r²SCAN's first supercell. The median of those falls was 0.4 eV (17% of the gap), and the largest 1.9 eV. Counting unstable charges too, 27 of 424 states fell by over 0.1 eV. This record's search had one more round than was tested there, and how often that still misses a structure wasn't measured.", "At a charge of +3, +1 and 0, the search's last stage replaced its earlier state, for a gain of under 0.5 eV. That earlier state could still be the lower in a larger supercell or a hybrid.", "To scale any error here, 0.1 eV is 3% of this crystal's gap in HSE06. The tests and other runs of ours that the methods' notes cite mostly used earlier builds of the programs."], "on r²SCAN": ["Aligned by the mean electrostatic potential, HSE06's valence-band top lies 0.45 eV below r²SCAN's, and its conduction-band bottom 0.22 eV above r²SCAN's, whose gap is 2.70 eV with the supercell's settings. Unless it is said below, a deep level stays put while those edges move, so its depth changes by that edge's shift.", "With r²SCAN, VASP also relaxed the states that are stable or nearly so in a larger supercell, of 128 atoms whose images lie 15.2 Å apart, and corrected them likewise. That changed their energies by −0.14 eV at +3, −0.06 eV at +2, −0.02 eV at +1 and −0.07 eV at 0. The results include those changes, while the structures and the relaxation that follows a capture are the first cell's. Any other charge takes the change of the nearest one that was repeated. Counting from the valence-band top, the first cell alone gave (+3/+2) at 0.06 eV; (+2/+1) at 0.88 eV; (+1/0) at 3.29 eV.", "At a charge of +3, with three unpaired electrons and 94% of the atoms' spin on one Cr, it has 6 S at 2.55 to 2.58 Å and 4 Zn at 2.64 Å. At a charge of +2, with four unpaired electrons and 95% of the atoms' spin on one Cr, it has 6 S at 2.53 to 2.82 Å and 4 Zn at 2.60 Å. At a charge of +1, with five unpaired electrons and 92% of the atoms' spin on one Cr, it has 4 S at 2.40 Å and 6 Zn at 2.77 to 2.81 Å. At a charge of 0, with four unpaired electrons and 92% of the atoms' spin on one Cr, it has 4 S at 2.34 to 2.63 Å and 1 Zn at 2.36 Å.", "From its element at 0 K, whatever else that would form, it costs 0.06 eV less.", "At a charge of +2 the defect can capture an electron from the conduction-band bottom, which frees 2.46 eV. The atoms then rearrange, by 17.5 amu^½ Å in mass-weighted distance, and give 0.88 eV to phonons, so the emission peaks at 1.57 eV. Of that relaxation, 0.13 eV is the correction for the cell's size, mostly for the ions' polarisation beyond it. The motion and its forces are only those within the cell. An atom moves by 1.5 Å or more, even to the nearest copy of the final structure. Any error in HSE06's gap passes into these energies. So this capture's relaxation probably includes a step from one well to another, which one pair of parabolas doesn't describe, and no phonon energy, Huang–Rhys factor, barrier or width is given. This isn't the light of a transition within Cr's own d or f shells, which wasn't calculated. In our tests of an earlier version of this method in GaN, emission peaks were 0.15 to 0.9 eV too low, or 4 to 26% of its gap.", "Where Cr has a partly filled d or f shell, its levels are less sure, since r²SCAN misplaces such a shell. At a charge of +4 a state with four unpaired electrons lay lowest in PBEsol, but had some of its charge in a band. So the one that was kept, with two unpaired electrons, may be an excited state, and that charge more stable than it seems. No run was made at a negative charge, since the search stops where PBEsol shows no level of the defect's own for more electrons, so such a state isn't ruled out. That near the valence-band top, and at so high a charge, (+3/+2) may not lie in the gap at all, given the error of the correction for the cell's size.", "With the Fermi level less than 0.29 eV above the valence-band top its energy is below zero, so it would form until it had pushed the Fermi level back.", "At a charge of +4, where it isn't stable, the last carriers may be the band's own, which only so small a cell holds near the defect. The size correction reaches 4.0 eV in the first supercell, so the energy at a charge of +4 and +3 is less sure. The level (+3/+2) lies inside r²SCAN's own valence band, and would leave the gap if it moved with that edge to HSE06's. HSE06 often makes so wide a gap too narrow, by a few tenths of an eV or, in the widest, by over 2 eV, so levels may lie further from one edge or both than is given, and one just inside the true gap may be missed. The edges' error also passes into the formation energies of charged states, and of those with a shallow or localised carrier.", "The chemical potentials rest on energies at 0 K in r²SCAN, by our DFT code, of the elements, the host and any competing phases, each relaxed within its symmetry and searched for lower magnetic states in small cells. Those phases were picked from lists of known and predicted crystals by earlier calculations and learned potentials' estimates, so one may have been missed. Unmeasured cells that seem to be only the host with a little of the guest weren't counted.", "The potentials depend on a compound of which our lists have no measured structure. If it isn't really so stable, the defect would usually cost less."], "on HSE06": ["Our DFT code then relaxed the perfect cell and six of the defect's structures in HSE06, on the same lattice. The perfect cell's atoms hardly moved. The valence-band top is the perfect cell's highest level, moved by HSE06's step from its k-point to the true top, and the gap of 3.4 eV is HSE06's by our DFT code.", "At each structure's end our DFT code searched for a lower electronic state, with the net spin free. The atoms were held in that search, so it can miss a state that is lower only once they have moved. For the states that count it found none more than 0.03 eV lower.", "With r²SCAN, VASP also relaxed the states that are stable or nearly so in a larger supercell, of 128 atoms whose images lie 15.2 Å apart, and corrected them likewise. That changed their energies by −0.14 eV at +3, −0.06 eV at +2, −0.02 eV at +1 and −0.07 eV at 0. HSE06 wasn't run in that cell, and its energies at those charges are given the same changes. Any other charge takes the change of the nearest one that was repeated.", "As the Fermi level rises through the gap, the defect's charge goes from +2 to +1, then 0. (+2/+1) lies 1.04 eV above the valence-band top and 2.34 eV below the conduction-band bottom. (+1/0) isn't settled: at a charge of 0, a further electron may well be held like the one before it, but this method can't show by how much. It isn't known whether the defect can turn negative.", "Counting from the valence-band top, the study from r²SCAN's energies, in the same gap, has (+3/+2) at 0.15 eV; (+2/+1) at 0.92 eV; (+1/0) at 3.23 eV.", "At a charge of +2, with four unpaired electrons and 89% of the atoms' spin on one Cr, it has 6 S at 2.53 to 2.80 Å and 4 Zn at 2.62 Å. At a charge of +1, with five unpaired electrons and 80% of the atoms' spin on one Cr, it has 4 S at 2.41 Å and 6 Zn at 2.81 Å.", "The defect's own relaxation in HSE06 gained 0.01 eV at +4, 0.02 eV at +3, 0.01 eV at +2, 0.01 eV at +1 and 0.02 eV at 0.", "At a charge of +2 the defect can capture an electron from the conduction-band bottom, which frees 2.34 eV. The atoms then rearrange, by 17.6 amu^½ Å in mass-weighted distance, and give 0.88 eV to phonons, so the emission peaks at 1.45 eV. Of that relaxation, 0.13 eV is the correction for the cell's size, mostly for the ions' polarisation beyond it. The motion and its forces are only those within the cell. An atom moves by 1.5 Å or more, even to the nearest copy of the final structure. Any error in HSE06's gap passes into these energies. So this capture's relaxation probably includes a step from one well to another, which one pair of parabolas doesn't describe, and no phonon energy, Huang–Rhys factor, barrier or width is given. This isn't the light of a transition within Cr's own d or f shells, which wasn't calculated. This hybrid's light, as it's calculated here, wasn't checked against measurement.", "Where Cr has a partly filled d or f shell, its levels are less sure, since its starting structures and spins come from semilocal functionals, and a hybrid too can misplace such a shell.", "These further numbers aren't settled. By HSE06's own states, at +4, +3, +2, +1 and 0, (+1/0) lies 0.08 eV inside the conduction band.", "HSE06 often makes so wide a gap too narrow, by a few tenths of an eV or, in the widest, by over 2 eV, so levels may lie further from one edge or both than is given, and one just inside the true gap may be missed."], "on DD-RSH-CAM": ["Our DFT code then relaxed the perfect cell and six of the defect's structures in DD-RSH-CAM, on the same lattice. The perfect cell's atoms hardly moved. The valence-band top is the perfect cell's highest level, moved by DD-RSH-CAM's step from its k-point to the true top, and the gap of 4.1 eV is DD-RSH-CAM's by our DFT code. DD-RSH-CAM's share of exact exchange falls from 100% at short range to 18% at long range, which is the inverse of the crystal's electronic permittivity, and is half way between at 0.4 Å.", "At each structure's end our DFT code searched for a lower electronic state, with the net spin free. The atoms were held in that search, so it can miss a state that is lower only once they have moved. For the states that count it found none more than 0.03 eV lower.", "With r²SCAN, VASP also relaxed the states that are stable or nearly so in a larger supercell, of 128 atoms whose images lie 15.2 Å apart, and corrected them likewise. That changed their energies by −0.14 eV at +3, −0.06 eV at +2, −0.02 eV at +1 and −0.07 eV at 0. DD-RSH-CAM wasn't run in that cell, and its energies at those charges are given the same changes. Any other charge takes the change of the nearest one that was repeated.", "As the Fermi level rises through the gap, the defect's charge goes from +2 to +1, then 0. (+2/+1) lies 1.76 eV above the valence-band top and 2.34 eV below the conduction-band bottom. (+1/0) isn't settled: at a charge of 0, a further electron may well be held like the one before it, but this method can't show by how much. It isn't known whether the defect can turn negative.", "Counting from the valence-band top, the study from r²SCAN's energies, in HSE06's gap of 3.4 eV, has (+3/+2) at 0.15 eV; (+2/+1) at 0.92 eV; (+1/0) at 3.23 eV. That puts (+3/+2) 3.23 eV, (+2/+1) 2.46 eV and (+1/0) 0.14 eV below HSE06's conduction-band bottom.", "At a charge of +2, with four unpaired electrons and 91% of the atoms' spin on one Cr, it has 6 S at 2.54 to 2.77 Å and 4 Zn at 2.63 Å. At a charge of +1, with five unpaired electrons and 83% of the atoms' spin on one Cr, it has 4 S at 2.41 Å and 6 Zn at 2.81 Å.", "The defect's own relaxation in DD-RSH-CAM gained 0.02 eV at +4, 0.05 eV at +3, 0.03 eV at +2, 0.01 eV at +1 and 0.03 eV at 0.", "At a charge of +2 the defect can capture an electron from the conduction-band bottom, which frees 2.34 eV. The atoms then rearrange, by 17.6 amu^½ Å in mass-weighted distance, and give 0.75 eV to phonons, so the emission peaks at 1.59 eV. Of that relaxation, 0.14 eV is the correction for the cell's size, mostly for the ions' polarisation beyond it. The motion and its forces are only those within the cell. An atom moves by 1.5 Å or more, even to the nearest copy of the final structure. Any error in DD-RSH-CAM's gap passes into these energies. So this capture's relaxation probably includes a step from one well to another, which one pair of parabolas doesn't describe, and no phonon energy, Huang–Rhys factor, barrier or width is given. This isn't the light of a transition within Cr's own d or f shells, which wasn't calculated. This hybrid's light, as it's calculated here, wasn't checked against measurement.", "Where Cr has a partly filled d or f shell, its levels are less sure, since its starting structures and spins come from semilocal functionals, and a hybrid too can misplace such a shell.", "These further numbers aren't settled. By DD-RSH-CAM's own states, at +4, +3, +2, +1 and 0, (+1/0) lies 0.16 eV inside the conduction band."]}, "run_times": ["HSE06 single point, with a search for lower states, in our DFT code, 2 runs (54 to 55 atoms): 198 to 205 s each on 8 vCPUs (AMD EPYC).", "HSE06 relaxation, with a search for lower states, in our DFT code, 8 runs (54 to 55 atoms): 66 to 761 s each on 8 vCPUs (AMD EPYC, Intel Xeon).", "HSE06 band edges of the host in our DFT code (2 atoms): 11 s on 16 vCPUs (Intel Xeon).", "DD-RSH-CAM single point, with a search for lower states, in our DFT code, 2 runs (54 to 55 atoms): 229 to 273 s each on 8 vCPUs (AMD EPYC).", "DD-RSH-CAM relaxation, with a search for lower states, in our DFT code, 8 runs (54 to 55 atoms): 110 to 2,122 s each on 8 vCPUs (AMD EPYC, Intel Xeon).", "DD-RSH-CAM band edges of the host in our DFT code (2 atoms): 15 s on 16 vCPUs (Intel Xeon).", "HSE06 single point of a reference in our DFT code (2 atoms): 29 s on 8 vCPUs (AMD EPYC).", "r²SCAN single point, with a search for lower states, in our DFT code, 5 runs (54 to 55 atoms): 41 to 139 s each on 8 vCPUs (AMD EPYC, Intel Xeon).", "r²SCAN single point of a reference in our DFT code (2 atoms): 8 s on 8 vCPUs (AMD EPYC)."]}